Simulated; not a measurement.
{"formula": "Ti2Ni", "space_group": "Fd-3m", "property": "magnetic moments under pressure", "method": {"name": "r²SCAN, from cells of slightly less and more volume with the shape and atoms relaxed, at 0 K", "program": "dft", "known_error": "In our tests of r²SCAN on three strongly magnetic metals, the net moment's fall with pressure was within 12% of the measured one in two of them, but three times too small in YFe₂, and in 29 crystals whose d ln m/d ln V was 1 or more, another meta-GGA found no magnetic order in half, and typically differed by a factor of two in the rest."}, "caution": "The crystal's structure or ground state is in some doubt; see the notes after the results.", "values": {"log_moment_slope_with_log_volume": null, "hydrostatic_bulk_modulus_GPa": 147}, "structure": {"origin_choice": 2, "cell": {"a": 11.24}, "sites": [["Ti", "16c", 0, 0, 0], ["Ti", "48f", 0.4385, 0.125, 0.125], ["Ni", "32e", 0.2165, 0.2165, 0.2165]], "relaxed_in": "r²SCAN", "starting_structure": "a measured one from the Crystallography Open Database"}, "ground_state": {"method": "r²SCAN", "program": "dft", "energy_above_hull_meV_per_atom": 0, "magnetic_order": "ferromagnetic", "kind_of_order_is_decided_in_this_method": false}, "notes_on_the_results": {"notes": ["With 2% less and more volume (steps of 0.02 in ln V), and the shape and atoms relaxed, in the same magnetic order, the pressure changes by +3.10 and −2.77 GPa, which is a bulk modulus of 147 GPa.", "The moments are lost when stretched, so no slope is given. From the squeezed cell to the stretched one, the integral of the spin density's size is 0.108, 0.098 and 0.024 μB per atom.", "The remaining notes are on the crystal's structure and ground state.", "The magnetic order is undecided, since the lowest states are too close to rank with confidence. DFT often gives a metal weak moments that the real one lacks, so this one's may not be real."]}, "run_times": {"this_property": ["r²SCAN relaxation in a fixed cell, 4 runs (24 atoms, 7×7×7 k-mesh, spin-polarised): from 56 s (1 step) to 2.5 min (6 steps) on 16 vCPUs (AMD EPYC), summing to 7.2 min."]}}